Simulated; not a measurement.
{"formula": "Ni2V4O9", "space_group": "Cc", "property": "effective masses", "method": {"name": "r²SCAN+U without spin–orbit coupling or phonons, as the bare bands' conductivity masses, averaged over each edge's carriers at 300 K", "program": "The DFT code and BoltzTraP2 26.3.1"}, "notes": ["A carrier's mass is the harmonic mean over directions.", "The distance to the next band is the least at one k-point, among the states within 0.1 eV of the edge.", "A density-of-states mass is that of one band with both spins which would hold as many carriers.", "The moments are held in their order, which a real crystal may have lost at 300 K. Another order, even of nearly the same energy, can halve or double a heavy mass.", "These masses can depend strongly on the U, and with the same U two codes differed by a quarter in one of our tests. Real carriers in such a crystal may hop as small polarons, which are left out.", "Coordinates of k are in the reciprocal axes of the conventional cell.", "The remaining notes are on the crystal's structure and ground state.", "In our tests on oxides, the gap in r²SCAN with a U missed measured ones by 0.5 eV on average, and was about as often too wide as too narrow.", "r²SCAN+U can choose the wrong magnetic order, or give one to a crystal that really has none."], "caution": "Some of these results are doubtful; see the notes after them.", "structure": {"cell": {"a": 9.607, "b": 4.997, "c": 12.372, "beta": 94.31}, "sites": [["Ni", "4a", 0, 0.0028, 0], ["Ni", "4a", 0.169, 0.503, 0.8275], ["V", "4a", 0.1046, 0.4938, 0.0916], ["V", "4a", 0.2715, 0.0031, 0.4302], ["V", "4a", 0.3359, -0.001, 0.6642], ["V", "4a", 0.4394, 0.5002, 0.7685], ["O", "4a", 0.0192, 0.336, 0.7273], ["O", "4a", 0.0845, 0.1292, 0.3529], ["O", "4a", 0.1436, 0.3206, 0.9722], ["O", "4a", 0.1897, 0.1653, 0.5664], ["O", "4a", 0.2552, 0.3584, 0.1887], ["O", "4a", 0.3102, 0.1914, 0.7981], ["O", "4a", 0.3555, 0.3313, 0.3942], ["O", "4a", 0.4206, 0.1416, 0.0284], ["O", "4a", 0.4731, 0.3005, 0.6389]], "relaxed_in": "r²SCAN+U (U = 2.4 eV on Ni and 1 eV on V)", "starting_structure": "a calculated one from the Materials Project"}, "values": {"electron_mass_mₑ": 8.3, "electron_masses_by_direction_mₑ": {"along a": 5.0, "normal to the ab plane": 12, "along b": 13}, "electron_density_of_states_mass_mₑ": 7.7, "effective_density_of_conduction_states_at_300_K_per_cm3": 5.4e+20, "conduction_bottom_at": "near k = (0.67, 0.19, −0.17)", "distance_to_the_next_conduction_band_of_its_spin_eV": 0.0, "distance_to_the_conduction_bottom_of_the_other_spin_eV": 0.97, "hole_mass_mₑ": 9.7, "hole_masses_by_direction_mₑ": {"at 17° from the normal to the bc plane": 8.3, "along b": 8.5, "at 17° from c": 14}, "hole_density_of_states_mass_mₑ": 8.9, "effective_density_of_valence_states_at_300_K_per_cm3": 6.7e+20, "valence_top_at": "near k = (0.96, 0.04, −0.3)", "distance_to_the_next_valence_band_of_its_spin_eV": 0.0, "distance_to_the_valence_top_of_the_other_spin_eV": 1.41}, "ground_state": {"method": "r²SCAN+U", "program": "dft", "energy_above_hull_meV_per_atom": 29, "magnetic_order": "ferrimagnetic", "kind_of_order_is_decided_in_this_method": false}, "notes_on_the_results": {"notes": ["HSE06 puts the valence top at zone-boundary point k = (1, 0, 0), so the holes' masses may differ from these.", "The gap of these bands, 0.45 eV, is well under HSE06's, 1.61, but HSE06 can overstate the gaps of such compounds, so either may be the nearer.", "The real crystal may be a metal, without these band edges.", "The remaining notes are on the crystal's structure and ground state.", "The magnetic order is undecided, since the lowest states are too close to rank with confidence."], "on_the_method": {"known_error": "We have no test on magnets or on bands as narrow as its electrons' and holes', whose masses depend strongly on the functional and the U, and whose real carriers often hop as small polarons."}}, "run_times": {"this_property": ["r²SCAN+U single point with band energies, 9 runs (30 atoms, 128 k-points, spin-polarised): from 43 s (bands at 9 k-points) to 3.0 min (bands at 199 k-points) on 16 vCPUs (AMD EPYC), summing to 17 min.", "BoltzTraP2, band interpolation and Boltzmann transport (30 atoms, 14 bands, 511 irreducible k-points): 41 s on 4 vCPUs (AMD EPYC).", "Together these used 4.7 vCPU-hours."]}}